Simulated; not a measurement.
{"formula": "TiPd3Au", "space_group": "P-1", "property": "Mössbauer parameters", "of": {"nucleus": "197Au"}, "method": {"name": "r²SCAN", "program": "dft", "known_error": "Those of linear gold(I) were 11 to 38% too small, and those of square-planar gold(III) up to 1.9 mm/s off, most of all where the measured one is near zero."}, "notes": ["Spin–orbit coupling is left out, which can move the gradients at and beside Au. In our tests it moved some heavy elements' by next to nothing, and Bi's in Bi₂Se₃ by over half.", "The line was fitted to shifts from −1.47 to +2.45 mm/s, so one outside that range may be further off."], "structure": {"cell": {"a": 4.862, "b": 5.554, "c": 6.249, "alpha": 77.87, "beta": 74.12, "gamma": 73.65}, "sites": [["Ti", "2i", 0.228, 0.2709, 0.6057], ["Pd", "1a", 0, 0, 0], ["Pd", "1c", 0, 0.5, 0], ["Pd", "2i", 0.1878, 0.7848, 0.6022], ["Pd", "2i", 0.41, 0.0893, 0.2162], ["Au", "2i", 0.3866, 0.5947, 0.2064]], "relaxed_in": "r²SCAN", "starting_structure": "a calculated one from the Alexandria database"}, "values": {"sites": {"Au": {"isomer_shift_mm_per_s": null, "quadrupole_splitting_mm_per_s": 0.96, "Vzz_1e21_V_per_m2": 8.34, "asymmetry": 0.71, "Vzz_axis": "at 68° to its shortest bond (to Pd)"}}}, "ground_state": {"method": "r²SCAN", "program": "dft", "energy_above_hull_meV_per_atom": 62, "magnetic_order": "none"}, "notes_on_the_results": {"notes": ["The parameters are for atoms at rest. Velocities are for the γ ray of 77.3 keV. The splitting has the sign of eQVzz, for the ground level's tabulated quadrupole moment Q of +547 mb (Stone, IAEA, INDC(NDS)-0833, 2021).", "At Au the isomer shift comes out as +2.78 mm/s.", "By Löwdin's projections in the DFT code, Au's d orbitals hold 9.62 electrons, and dxy + dx²−y² − (dxz + dyz)/2 − dz² is +0.02, with z along the axis of Vzz. These counts move charge from anions to cations, so they compare only between sites with like neighbours, and to about 0.03 electron. A positive imbalance makes Vzz more positive, but uneven p orbitals, which aren't counted, often outweigh it.", "The isomer shift is against a source in Pt, from the density at the nucleus by a straight line that is fitted to the measured shifts of 12 sites. It misses those by nearly a fifth of their range, so the shift isn't given as a value."]}, "run_times": {"this_property": ["r²SCAN single point with electric field gradients (10 atoms, 2,618 k-points): 80 s on 16 vCPUs (Intel Xeon).", "r²SCAN single point with electric field gradients on a coarser k-mesh as a check (10 atoms, 1,260 k-points): 89 s on 16 vCPUs (Intel Xeon).", "r²SCAN single point (10 atoms, 560 k-points): 39 s on 16 vCPUs (Intel Xeon).", "Together these used 55 vCPU-minutes."]}}